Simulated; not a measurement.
{"formula": "Nb3P", "space_group": "P4_2/n", "property": "electric field gradients and quadrupole couplings", "method": {"name": "r²SCAN", "program": "dft", "known_error": "In our tests on 74 crystals, 83 quadrupole couplings of various elements lay typically 10% from the measured ones, and within 25% four times in five, though small ones can be far off."}, "notes": ["The gradients are for atoms at rest. Vzz is the tensor's principal value of largest size. A coupling is the size of eQVzz/h, for the isotope's tabulated quadrupole moment Q (Stone, IAEA, INDC(NDS)-0833, 2021). A site's number counts its element's sites in the structure's order."], "caution": "Some of these results are doubtful; see the notes after them.", "structure": {"origin_choice": 2, "cell": {"a": 10.14, "c": 5.115}, "sites": [["Nb", "8g", 0.0364, 0.5587, 0.2383], ["Nb", "8g", 0.1048, 0.2371, 0.0169], ["Nb", "8g", 0.1534, 0.664, 0.7239], ["P", "8g", 0.0431, 0.2255, 0.5211]], "relaxed_in": "r²SCAN", "starting_structure": "a calculated one from the Materials Project"}, "values": {"sites": {"Nb1": {"Vzz_1e21_V_per_m2": -6.0, "asymmetry": 0.43, "Vzz_axis": "at 68° to its shortest bond (to P)", "isotope": "93Nb", "quadrupole_coupling_size_MHz": 46.4, "highest_NQR_line_MHz": 7.62}, "Nb2": {"Vzz_1e21_V_per_m2": -9.78, "asymmetry": 0.55, "Vzz_axis": "at 53° to its shortest bond (to P)", "isotope": "93Nb", "quadrupole_coupling_size_MHz": 75.7, "highest_NQR_line_MHz": 12.3}, "Nb3": {"Vzz_1e21_V_per_m2": -4.85, "asymmetry": 0.95, "Vzz_axis": "at 87° to its shortest bond (to P)", "isotope": "93Nb", "quadrupole_coupling_size_MHz": 37.5, "highest_NQR_line_MHz": 5.78}, "P": {"Vzz_1e21_V_per_m2": 2.12, "asymmetry": 0.6}}}, "ground_state": {"method": "r²SCAN", "program": "dft", "energy_above_hull_meV_per_atom": 0, "magnetic_order": "none"}, "notes_on_the_results": {"notes": ["By Löwdin's projections, Nb1's d orbitals hold 4.34 electrons, and dxy + dx²−y² − (dxz + dyz)/2 − dz² is −0.11, with z along the axis of Vzz; Nb2's d orbitals hold 4.40 electrons, and dxy + dx²−y² − (dxz + dyz)/2 − dz² is −0.17, with z along the axis of Vzz; Nb3's d orbitals hold 4.32 electrons, and dxy + dx²−y² − (dxz + dyz)/2 − dz² is +0.08, with z along the axis of Vzz. These counts move charge from anions to cations, so they compare only between sites with like neighbours, and to about 0.03 electron. A positive imbalance makes Vzz more positive, but uneven p orbitals, which aren't counted, often outweigh it.", "At P, a coarser mesh of k-points may change the gradient by up to a quarter, or by 0.04 × 10²¹ V/m² where it is small.", "Where the asymmetry is near 1, Vzz's sign and axis say little."]}, "run_times": {"this_property": ["r²SCAN single point with electric field gradients, 2 runs (32 atoms): 14 s (108 k-points) and 24 s (180 k-points) on 16 vCPUs (AMD EPYC).", "r²SCAN single point (32 atoms, 180 k-points): 39 s on 16 vCPUs (AMD EPYC).", "Together these used 21 vCPU-minutes."]}}